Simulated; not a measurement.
{"formula": "BeP", "space_group": "C2/m", "property": "orbital make-up of the electronic states", "method": {"name": "r²SCAN, with Löwdin's projections of the states", "program": "our DFT code", "known_error": "In our tests on 61 crystals, our DFT code and VASP agreed within 0.05 eV on a centre and 1 point on a share nine times in ten, but another choice of orbitals often changes a share by 10 to 60% of itself, and typically moves a centre by 0.1 eV, or by 0.3 for an early metal's d and 0.7 for a metal's p."}, "notes": ["Our DFT code projects the states on free atoms' orbitals, made orthogonal by Löwdin's method, and our own script averages over energy, so counts and shares are approximate.", "A shell's centre is the mean energy of the middle 80% of its filled states, over all its element's atoms, and its marks are the means around their 10% and 90% points. Its count includes its share of the bonds, so a formally empty shell has one too.", "Energies are from the valence-band top, and states are counted down to −17 eV. A shell may have gaps between its marks, so its centre is a mean and needn't be a level. Weight in a distant band can pull a mark far out, and the centre too.", "The shares of the highest filled and the lowest empty state are means over any states that are degenerate with them. Those within 0.3 eV can differ, since a flatter band nearby can outweigh that state."], "caution": "Some of these results are doubtful; see the notes after them.", "values": {"filled_shells": {"P 3p": {"electrons_per_atom": 3.5, "centre_eV": -4.07, "lower_mark_eV": -7.7, "upper_mark_eV": -1.5}}, "shares_within_0.3_eV_of_the_valence_band_top_percent": {"P 3p": 70, "the rest": 30}, "shares_within_0.3_eV_of_the_conduction_band_bottom_percent": {"P 3p": 13, "the rest": 87}, "shares_of_the_highest_filled_state_percent": {"P 3p": 75, "the rest": 25}, "shares_of_the_lowest_empty_state_percent": {"P 3p": 10, "the rest": 90}}, "structure": {"cell": {"a": 4.985, "b": 5.498, "c": 4.996, "beta": 119.49}, "sites": [["Be", "4g", 0, 0.2132, 0], ["P", "4i", 0.1729, 0, 0.7435]], "relaxed_in": "r²SCAN", "starting_structure": "a calculated one from the Alexandria database"}, "ground_state": {"method": "r²SCAN", "program": "our DFT code", "energy_above_hull_meV_per_atom": 65, "magnetic_order": "none"}, "notes_on_the_results": {"notes": ["The rest of the states lies in shells that aren't named, such as most elements' outer s, or in no orbital, as between the atoms. At the conduction-band bottom it is so large that the named shells are a poor description.", "The remaining notes are on the crystal's structure and ground state.", "In r²SCAN, a gap as narrow as this crystal's is often half the real one, or less."]}, "run_times": {"this_property": ["Our DFT code, r²SCAN single point with density of states (4 atoms, 567 k-points, 3,328-point k-mesh for the density of states): 11 s on 16 vCPUs (Intel Xeon)."]}}